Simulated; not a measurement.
{"formula": "C32H30Fe2N4O2", "space_group": "P-1", "property": "effective masses", "method": {"name": "r²SCAN+rVV10 without spin–orbit coupling or phonons, as the bare bands' conductivity masses, averaged over each edge's carriers at 300 K", "program": "The DFT code and BoltzTraP2 26.3.1"}, "notes": ["A carrier's mass is the harmonic mean over directions.", "The distance to the next band is the least at one k-point, among the states within 0.1 eV of the edge.", "A density-of-states mass gives the effective density of states at 300 K, and can lie under the conductivity mass where a band isn't parabolic.", "Values are capped at 50 mₑ. A heavier mass is only rough, and the interpolation's noise can make it far too light.", "Coordinates of k are in the reciprocal axes of the conventional cell.", "The remaining notes are on the crystal's structure and ground state.", "In a crystal of molecules, the gap in r²SCAN+rVV10 was typically 35 to 45% narrower than by G₀W₀ in our tests."], "caution": "Some of these results are doubtful; see the notes after them.", "structure": {"cell": {"a": 6.981, "b": 9.975, "c": 10.367, "alpha": 63.28, "beta": 76.28, "gamma": 72.23}, "sites": [["N", "2i", -0.0022, 0.1283, 0.1284], ["N", "2i", 0.1845, 0.8638, 0.7873], ["H", "2i", 0.0488, 0.7226, 0.3205], ["H", "2i", 0.0555, 0.4626, 0.1148], ["H", "2i", 0.0819, 0.9156, 0.3983], ["H", "2i", 0.0585, 0.3764, 0.4011], ["H", "2i", 0.1105, 0.0977, 0.3561], ["H", "2i", 0.3303, 0.6064, 0.4721], ["H", "2i", 0.3436, 0.7312, 0.1009], ["H", "2i", 0.3332, 0.4693, 0.9343], ["H", "2i", 0.331, 0.249, 0.5334], ["H", "2i", 0.3415, 0.2351, 0.1188], ["H", "2i", 0.3864, 0.1115, 0.9879], ["H", "2i", 0.4036, 0.8514, 0.2764], ["H", "2i", 0.3937, 0.3028, 0.2361], ["H", "2i", 0.419, 0.105, 0.293], ["H", "2i", 0.569, 0.5099, 0.6795], ["Fe", "2i", 0.24, 0.3727, 0.7443], ["C", "2i", 0.0109, 0.0188, 0.4198], ["C", "2i", 0.0484, 0.8171, 1.0057], ["C", "2i", 0.0737, 0.5914, 0.6527], ["C", "2i", 0.0752, 0.5463, 0.8042], ["C", "2i", 0.0926, 0.2375, 0.7252], ["C", "2i", 0.1122, 0.1899, 0.8751], ["C", "2i", 0.1912, 0.9117, 0.637], ["C", "2i", 0.2784, 0.5807, 0.5856], ["C", "2i", 0.2618, 0.7747, 0.0086], ["C", "2i", 0.2805, 0.508, 0.8307], ["C", "2i", 0.2911, 0.2245, 0.6477], ["C", "2i", 0.3459, 0.8058, 0.8674], ["C", "2i", 0.3238, 0.1505, 0.8881], ["C", "2i", 0.4058, 0.5291, 0.6957], ["C", "2i", 0.4335, 0.1709, 0.7487], ["C", "2i", 0.4397, 0.2103, 0.198], ["O", "2i", 0.3511, 0.8963, 0.5618]], "relaxed_in": "r²SCAN+rVV10", "starting_structure": "a measured one from the Crystallography Open Database"}, "values": {"electron_mass_mₑ": 14, "electron_masses_by_direction_mₑ": {"at 4° from a": 6.0, "at 7° from [01−1]": 26, "at 7° from [1−1−1]": "over 50"}, "electron_density_of_states_mass_mₑ": 13, "effective_density_of_conduction_states_at_300_K_per_cm3": 1.2e+21, "conduction_bottom_at": "near k = (0.03, 0.19, 0.42)", "distance_to_the_next_conduction_band_eV": 0.01, "hole_mass_mₑ": "over 50", "hole_masses_by_direction_mₑ": {"at 14° from [10−1]": 42, "at 12° from the normal to the ac plane": "over 50", "at 18° from a": "over 50"}, "hole_density_of_states_mass_mₑ": 21, "effective_density_of_valence_states_at_300_K_per_cm3": 2.4e+21, "valence_top_at": "zone-boundary point k = (0.5, 0.5, 0)", "distance_to_the_next_valence_band_eV": 0.0}, "ground_state": {"method": "r²SCAN+rVV10", "program": "dft", "energy_above_hull_meV_per_atom": 214, "magnetic_order": "none"}, "notes_on_the_results": {"notes": ["The conduction band comes within 0.02 eV of its bottom at a point near k = (0, 0.33, 0.08) too.", "Electrons, whose edge lies at a point near k = (0.03, 0.19, 0.42): 5.98 mₑ at 4° from a, 26.2 at 7° from [01−1] and 230 at 7° from [1−1−1], with a harmonic mean of 14.3. Their band comes within 0.02 eV of that edge at a point near k = (0, 0.33, 0.08). Their density-of-states mass, with all bands and valleys, is 12.8 mₑ. At the edge's own wavevector, the next band lies 0.08 eV higher. Among the states within 0.1 eV of the edge, that vertical distance falls to about 0.01 eV.", "Holes, whose edge lies at the zone-boundary point k = (0.5, 0.5, 0): 41.8 mₑ at 14° from [10−1], 88 at 12° from the normal to the ac plane and 210 at 18° from a, with a harmonic mean of 75. Their density-of-states mass, with all bands and valleys, is 20.7 mₑ. At the edge's own wavevector, the next band lies 0.04 eV lower. Among the states within 0.1 eV of the edge, that vertical distance falls to zero.", "HSE06 puts the conduction bottom at Γ, so the electrons' masses may differ from these.", "A check of the slopes at some points suggests that the interpolation makes the holes about 10% too heavy.", "The remaining notes are on the crystal's structure and ground state.", "The crystal's relaxation moved far from the starting structure.", "Its volume ends 8% smaller than in the measured structure from which it began. The calculation leaves out thermal and zero-point expansion."], "on_the_method": {"known_error": "We have no test on crystals of molecules or on bands as narrow as its electrons' and holes', whose masses depend strongly on the functional, and whose real carriers often hop as small polarons."}}, "run_times": {"this_property": ["r²SCAN+rVV10 single point with band energies, 5 runs (70 atoms, 24 k-points): from 12 s (bands at 1 k-point) to 64 s (bands at 320 k-points) on 16 vCPUs, summing to 3.7 min.", "BoltzTraP2, band interpolation and Boltzmann transport (70 atoms, 8 bands, 180 irreducible k-points): 4 s on 4 vCPUs (AMD EPYC).", "Together these used 59 vCPU-minutes."]}}